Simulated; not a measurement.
{"formula": "WGe2", "space_group": "Pnma", "property": "dilute substitutional solute", "of": {"solute": "B", "on_the_site_of": "Ge"}, "method": {"name": "r²SCAN supercell, relaxed in a fixed cell and corrected for its strain", "program": "dft", "known_error": "In pure non-magnetic metals, plain r²SCAN missed 22 measured heats of solution by 0.13 eV on average and up to 0.5, 32 changes of volume by 0.6 Å³ and up to 3.8, with transition metals' the worst, and 18 bindings with a vacancy by 0.07 eV and up to 0.2, and all three heats at saturation were 0.3 to 0.7 eV too high; no compound was checked."}, "notes": ["One atom of B took the place of one of Ge in a supercell of 48 atoms that repeats every 9.4 Å, and the atoms were relaxed in the fixed cell. Each of two unlike sites was calculated.", "An element's sites are numbered in the order in which the structure lists them.", "The values leave out spin–orbit coupling."], "caution": "Some of these results are doubtful; see the notes after them.", "structure": {"cell": {"a": 6.377, "b": 3.466, "c": 8.539}, "sites": [["W", "4c", 0.2486, 0.25, 0.1706], ["Ge", "4c", 0.0645, 0.25, 0.8685], ["Ge", "4c", 0.1337, 0.25, 0.4598]], "relaxed_in": "r²SCAN", "starting_structure": "a calculated one from the Materials Project"}, "values": {"replaces": "Ge", "site": ["Ge", "4c", 0.1337, 0.25, 0.4598], "heat_of_solution_from_its_element_eV": 0.74, "chemical_potential_of_the_replaced_atom_for_that_heat_from_its_element_eV": 0.0, "heat_of_solution_at_saturation_eV": 1.54, "change_of_volume_Å3_per_solute_atom": -9.6}, "ground_state": {"method": "r²SCAN", "program": "dft", "energy_above_hull_meV_per_atom": 69, "magnetic_order": "none"}, "notes_on_the_results": {"notes": ["Its heat of solution on Ge2 is 0.74 eV, counted from α-rhombohedral B (space group R-3m). By these energies the host lies above a mixture of other phases, and so can't grow in equilibrium. The conditions that those would set stand in for its growth, with a chemical potential, counted from the element at 0 K, of 0.00 eV for Ge. The heat would be 1.66 eV on Ge1. At saturation the heat on Ge2 is 1.54 eV, with chemical potentials, counted from the elements at 0 K, of −0.80 eV for B and 0.00 eV for Ge, in equilibrium with elemental Ge, elemental W and solid W₂B from the Materials Project. The higher the heat at saturation, the less dissolves there. The other elements' sites weren't calculated, and may be cheaper. The host lies 69 meV per atom above its competing phases of other formulas, and is taken as level with them for the chemical potentials, which is a convention: setting them by the host and some of those phases could move a heat by many times that much.", "With the B on Ge2, relaxing moves the nearest atoms: 4 Ge by 0.13 Å inwards on average; 4 W by 0.07 Å inwards on average. The B ends 0.07 Å off the site, and as nearest neighbours has 4 Ge at 2.32 to 2.65 Å and 4 W at 2.53 to 2.61 Å. By the cell's stress and the host's bulk modulus, each atom of B would shrink the crystal by 9.6 Å³, or 61% of a mean atom's volume. For the fixed cell's strain, 0.05 eV has been taken off its energy there. For a large misfit, larger cells changed the heats by up to 0.2 eV in our three tests, and may change them by more. This state has no moments, and no run started with one on the solute.", "On Ge1 the B would change the volume by −5.2 Å³, ends 0.66 Å off the site, and has 4 W at 2.38 to 2.41 Å.", "No site between the atoms was calculated, and B usually prefers one in a metal. Each cell was relaxed again after the B had been pushed 0.3 Å off its place, so that no symmetry could hold it. That gained no more than 0.02 eV. A lower form may still have been missed. Zero-point motion and the entropy of vibrations are left out.", "The remaining notes are on the crystal's structure and ground state.", "Learned potentials relaxed some other structures of this formula and put them higher, and DFT didn't calculate them, so one may still be lower."]}, "run_times": {"this_property": ["Choice of a supercell: 2 s on 16 vCPUs (AMD EPYC).", "r²SCAN single point (12 atoms, 864 k-points): 17 s on 16 vCPUs (AMD EPYC).", "r²SCAN single point, 6 runs: from 13 s (12 atoms, 864 k-points) to 2.0 min (48 atoms, 6×6×6 k-mesh) on 16 vCPUs (AMD EPYC), summing to 6.2 min.", "r²SCAN relaxation in a fixed cell, 6 runs (48 atoms, 3×3×3 k-mesh): from 35 s (5 steps) to 90 s (6 steps) on 16 vCPUs (AMD EPYC), summing to 6.2 min.", "Together these used 3.4 vCPU-hours.", "Its runs, timed or not, include those on the perfect crystal, but not any shared ones behind its elements' energies and its competing phases."]}}